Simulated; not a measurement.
{"material": "RuO₂ on BeTe(110)", "family": "semiconductors under one contact", "design": {"semiconductor": "BeTe", "face": "(110)", "contact": "RuO2"}, "name": "RuO₂ on BeTe(110)", "semiconductor": "BeTe", "semiconductor_face": "(110)", "contact": "RuO2", "contact_structure": "rutile type", "contact_space_group": "P4_2/mnm", "spin": "none, so any magnetic order is left out", "terminating_element": null, "segregated_element": null, "method": "Periodic cells of alternating semiconductor and contact, each with two interfaces and its own orientation of the contact, which takes the strain. The learned potential PET-MAD chose each cell's endings and arrangement. Our DFT code then relaxed all but the semiconductor's middle in r²SCAN (PAW, 480 eV). A barrier joins r²SCAN's Fermi level to the bulk's HSE06 band edges through the electrostatic potential in that middle, with spin–orbit coupling in the valence edge. It and the interface energy are means of the cell's two interfaces. The interface energy is against the bulk semiconductor and the strained contact, whose strain energy is the learned potential's, at the chemical potentials given, which are in the middle of any range that is left free, and against the pure element for any added atoms. That with no reservoir has each cell at the potentials that favour it least, of those that the two crystals allow. A relaxation has settled once its forces are under 0.12 eV/Å and the next step promises under 0.03 eV, or once they are under 0.35 eV/Å and two steps have gained under 0.03 eV.", "check_against_measurements": {"summary": "The calculated electron barriers were compared with 84 published values, for cleanly laid metals and a few silicides on 16 semiconductors, and their difference between two semiconductors under one contact was 0.42 eV off (root mean square), or 0.38 eV without two partly finished cases. Diamond, SiC, GaN and ZnO were then set aside, as their barriers had been 0.6 to 1.2 eV off in separate checks of changing the contact, and on the other eleven it was 0.30 eV off, against 0.58 eV for predicting none, with barriers that were 0.16 eV too low on average, and nearly 0.4 eV on ZnS, ZnTe and CdTe. The difference between two contacts on one III–V crystal was worse than predicting none, and so was that between two nitrides or other such compounds on Si or Ge. On Ge, counting a later comparison, six of the seven contacts that were calculated under 0.35 eV measure 0.49 to 0.60. The ordered alloys, InAs, GaSb, AlSb, AlP, BP, BAs, BeTe, CdSe, the polar faces of CdS, compound contacts on any of these but Si and Ge, hole barriers, interface energies and the effect of changing the face are unchecked.", "properties": {"electron barrier": {"bar": "missed, with an error in a change of 0.42 eV, against a bar of 0.40 and 1.50 for predicting no change, once two partly finished cases are counted", "least_change_taken_as_resolved": "0.45 eV"}}, "failed": {"a barrier's change between two contacts on one III–V crystal": "an error in a change of 0.22 eV, against a bar of 0.40 and 0.17 for predicting no change", "a barrier's change between two nitrides or other such compounds on Si or Ge": "an error in a change of 0.36 eV, against a bar of 0.40 and 0.26 for predicting no change"}}, "notes": ["every interface is clean and at 0 K; the search lets the outer 3 to 4 Å of each crystal mix, which for a reactive metal can take up most or all of the contact, as that may be only 11 Å thick", "the search is short and can miss the lowest arrangement, and the barriers have no image lowering or band bending", "the k-mesh is shifted to leave out the zone's centre, so states at a band's very edge aren't sampled; a negative barrier means that the Fermi level lies in the band, and its size is rough", "VASP supplied the band edges' small steps from the k-mesh to the true extrema, and the spin–orbit shift"], "caution": "Some of these results are doubtful; see the notes after them.", "electron_barrier_eV": 2.16, "hole_barrier_eV": 0.25, "hse06_band_gap_eV": 2.41, "interface_energy_J_per_m2": -3.97, "interface_energy_with_no_reservoir_J_per_m2": -2.31, "values_are": "means over the cells", "cells_without_a_result": 0, "barrier_standard_error_eV": 0.45, "barrier_standard_error_is": "from the difference between a cell's two interfaces", "chemical_potentials_against_the_elements_eV": {"Be": -0.47, "Te": -0.47, "Ru": -1.77, "O": -0.89}, "cells": [{"contact_face": "(100)", "contact_strains_percent": [5.2, 3.2], "area_angstrom2": 45.3, "formula": "Be32O43Ru17Te29", "electron_barrier_eV": 2.16, "hole_barrier_eV": 0.25, "interface_energy_J_per_m2": -3.97, "rough_electron_barriers_at_the_semiconductors_upper_and_lower_faces_from_the_field_in_its_middle_eV": [2.62, 1.71], "k_mesh": [6, 4, 1], "largest_force_eV_per_angstrom": 0.06, "relaxation_settled": true, "thickest_mixed_layer_angstrom": 2.8, "contact_atoms": 60, "contact_atoms_over_3.6_angstrom_from_the_semiconductors": 24, "structure_from_the_learned_potential": {"lattice_angstrom": [[0.0, 5.66, 0.0], [-8.005, 0.0, 0.0], [2.98, -1.846, 44.013]], "species": ["O", "O", "O", "O", "O", "O", "Ru", "Ru", "Be", "O", "Be", "O", "O", "O", "O", "O", "Be", "Be", "Te", "O", "Te", "Te", "Te", "Te", "Be", "Be", "Te", "Be", "Be", "Te", "Te", "Te", "Te", "Be", "Be", "Te", "Te", "Be", "Be", "Te", "Te", "Be", "Be", "Te", "Te", "Be", "Be", "Te", "Te", "Be", "Be", "Te", "Te", "Be", "Be", "Te", "Te", "Be", "Be", "Te", "Te", "Be", "Be", "Be", "Be", "Te", "Te", "Be", "Te", "Te", "Be", "O", "Be", "Be", "Te", "Be", "O", "O", "O", "O", "O", "Be", "Ru", "Ru", "Ru", "O", "O", "O", "O", "O", "O", "Ru", "Ru", "Ru", "O", "O", "O", "O", "O", "O", "Ru", "Ru", "Ru", "O", "O", "O", "O", "O", "O", "Ru", "Ru", "Ru", "O", "O", "O", "O", "O", "O", "Ru", "Ru", "Ru"], "cartesian_positions_angstrom": [[-7.243, 1.362, -18.316], [-4.772, 3.276, -18.174], [-1.826, 4.98, -18.01], [-4.603, 0.416, -17.692], [-2.431, 2.272, -17.552], [-7.311, 4.502, -17.519], [-5.416, 4.499, -16.869], [-2.82, 0.555, -16.809], [-0.755, 4.596, -16.734], [-3.556, 4.494, -16.109], [-2.66, 3.105, -16.036], [-0.989, 0.298, -15.926], [-1.109, 3.408, -15.732], [-6.248, 3.094, -15.644], [-6.179, 0.178, -15.401], [-3.634, 1.875, -15.38], [-7.82, 2.859, -15.227], [-7.775, 0.562, -15.109], [-5.411, 1.744, -14.481], [-7.573, 1.759, -14.167], [-1.963, 2.909, -12.32], [-4.17, 4.561, -12.146], [-7.792, 4.536, -12.096], [-5.993, 1.492, -10.15], [-4.098, 5.674, -10.002], [-7.91, 5.698, -10.004], [-2.001, 1.37, -9.847], [-6.002, 2.758, -8.073], [-1.998, 2.911, -7.953], [-4.018, 4.247, -8.006], [-7.984, 4.253, -8.011], [-6.004, 1.415, -6.004], [-2.001, 1.415, -6.004], [-4.002, 0.0, -6.004], [0.0, 0.0, -6.004], [-4.002, 4.245, -4.002], [0.0, 4.245, -4.002], [-2.001, 2.83, -4.002], [-6.004, 2.83, -4.002], [-2.001, 1.415, -2.001], [-6.004, 1.415, -2.001], [0.0, 0.0, -2.001], [-4.002, 0.0, -2.001], [0.0, 4.245, 0.0], [-4.002, 4.245, 0.0], [-6.004, 2.83, 0.0], [-2.001, 2.83, 0.0], [-6.004, 1.415, 2.001], [-2.001, 1.415, 2.001], [-4.002, 0.0, 2.001], [0.0, 0.0, 2.001], [-4.002, 4.245, 4.002], [0.0, 4.245, 4.002], [-2.001, 2.83, 4.002], [-6.004, 2.83, 4.002], [-2.001, 1.415, 6.004], [-6.004, 1.415, 6.004], [0.0, 0.0, 6.004], [-4.002, 0.0, 6.004], [-4.0, 4.252, 7.994], [-0.007, 4.258, 8.01], [-6.007, 2.844, 7.999], [-2.005, 2.827, 8.035], [-3.968, 5.653, 10.041], [-0.044, 5.688, 10.05], [-6.004, 1.403, 9.975], [-2.012, 1.453, 10.038], [-5.986, 3.238, 11.509], [-0.011, 4.319, 12.062], [-4.017, 4.367, 12.082], [-2.045, 2.844, 12.135], [-2.049, 2.049, 13.442], [-0.928, 1.694, 14.418], [-3.147, 2.331, 14.517], [-5.754, 1.071, 14.858], [-7.815, 4.566, 14.93], [-3.766, 0.941, 14.964], [-6.223, 4.734, 15.128], [-0.631, 0.296, 15.141], [-0.474, 3.068, 15.21], [-3.178, 3.515, 15.526], [-1.777, 3.153, 16.302], [-2.596, 5.511, 16.285], [-5.195, 3.434, 16.504], [-7.546, 1.711, 16.537], [-1.743, 1.637, 17.012], [-4.269, 5.14, 17.224], [-6.858, 3.282, 17.418], [-1.578, 4.21, 17.505], [-4.325, 2.292, 17.775], [-6.913, 0.417, 17.804], [-7.802, 4.486, 18.63], [-5.116, 0.653, 18.62], [-2.53, 2.589, 18.645], [-0.685, 2.832, 19.423], [-5.987, 4.709, 19.486], [-3.289, 0.941, 19.447], [-0.669, 5.662, 19.87], [-5.974, 1.865, 19.894], [-3.326, 3.768, 19.912], [-2.47, 5.404, 20.743], [-7.813, 1.634, 20.717], [-5.147, 3.51, 20.751], [-6.977, 3.257, 21.572], [-4.304, 5.159, 21.581], [-1.618, 1.374, 21.574], [-1.627, 4.197, 22.019], [-6.976, 0.437, 22.005], [-4.302, 2.326, 22.024], [-7.814, 4.462, 22.856], [-5.171, 0.692, 22.861], [-2.464, 2.559, 22.851], [-0.62, 2.803, 23.721], [-5.998, 4.695, 23.68], [-3.334, 0.947, 23.674], [-0.67, 5.657, 24.131], [-6.0, 1.83, 24.196], [-3.282, 3.764, 24.128], [-2.525, 5.431, 24.994], [-7.837, 1.585, 24.999], [-5.062, 3.603, 24.965]]}, "structure_relaxed_in_r2scan": {"lattice_angstrom": [[0.0, 5.66, 0.0], [-8.005, 0.0, 0.0], [2.985, -1.818, 43.981]], "species": ["O", "O", "O", "O", "O", "O", "Ru", "Ru", "Be", "O", "Be", "O", "O", "O", "O", "O", "Be", "Be", "Te", "O", "Te", "Te", "Te", "Te", "Be", "Be", "Te", "Be", "Be", "Te", "Te", "Te", "Te", "Be", "Be", "Te", "Te", "Be", "Be", "Te", "Te", "Be", "Be", "Te", "Te", "Be", "Be", "Te", "Te", "Be", "Be", "Te", "Te", "Be", "Be", "Te", "Te", "Be", "Be", "Te", "Te", "Be", "Be", "Be", "Be", "Te", "Te", "Be", "Te", "Te", "Be", "O", "Be", "Be", "Te", "Be", "O", "O", "O", "O", "O", "Be", "Ru", "Ru", "Ru", "O", "O", "O", "O", "O", "O", "Ru", "Ru", "Ru", "O", "O", "O", "O", "O", "O", "Ru", "Ru", "Ru", "O", "O", "O", "O", "O", "O", "Ru", "Ru", "Ru", "O", "O", "O", "O", "O", "O", "Ru", "Ru", "Ru"], "cartesian_positions_angstrom": [[-7.237, 1.331, -18.272], [-4.742, 3.248, -18.145], [-1.825, 4.949, -18.017], [-4.607, 0.404, -17.726], [-2.333, 2.089, -17.795], [-7.319, 4.448, -17.558], [-5.42, 4.511, -16.895], [-2.783, 0.592, -16.862], [-0.771, 4.564, -16.753], [-3.563, 4.605, -16.038], [-2.752, 3.279, -15.771], [-0.98, 0.26, -15.933], [-1.178, 3.375, -15.754], [-6.287, 3.128, -15.641], [-6.18, 0.219, -15.437], [-3.667, 1.968, -15.463], [-7.866, 2.852, -15.246], [-7.773, 0.558, -15.126], [-5.445, 1.776, -14.528], [-7.592, 1.761, -14.186], [-1.932, 2.876, -12.286], [-4.173, 4.492, -12.13], [-7.747, 4.498, -12.077], [-5.991, 1.478, -10.116], [-4.108, 5.661, -9.997], [-7.894, 5.683, -9.984], [-1.997, 1.352, -9.841], [-5.997, 2.768, -8.051], [-1.996, 2.9, -7.941], [-4.01, 4.247, -8.005], [-7.986, 4.247, -8.003], [-6.004, 1.415, -6.004], [-2.001, 1.415, -6.004], [-4.002, 0.0, -6.004], [0.0, 0.0, -6.004], [-4.002, 4.245, -4.002], [0.0, 4.245, -4.002], [-2.001, 2.83, -4.002], [-6.004, 2.83, -4.002], [-2.001, 1.415, -2.001], [-6.004, 1.415, -2.001], [0.0, 0.0, -2.001], [-4.002, 0.0, -2.001], [0.0, 4.245, 0.0], [-4.002, 4.245, 0.0], [-6.004, 2.83, 0.0], [-2.001, 2.83, 0.0], [-6.004, 1.415, 2.001], [-2.001, 1.415, 2.001], [-4.002, 0.0, 2.001], [0.0, 0.0, 2.001], [-4.002, 4.245, 4.002], [0.0, 4.245, 4.002], [-2.001, 2.83, 4.002], [-6.004, 2.83, 4.002], [-2.001, 1.415, 6.004], [-6.004, 1.415, 6.004], [0.0, 0.0, 6.004], [-4.002, 0.0, 6.004], [-4.002, 4.247, 8.004], [-0.009, 4.252, 8.017], [-6.008, 2.842, 7.992], [-2.006, 2.82, 8.032], [-3.978, 5.646, 10.032], [-0.04, 5.678, 10.041], [-6.007, 1.396, 9.981], [-2.017, 1.432, 10.041], [-5.996, 3.216, 11.508], [-0.01, 4.307, 12.084], [-4.034, 4.349, 12.105], [-2.047, 2.822, 12.134], [-2.061, 2.047, 13.461], [-0.934, 1.706, 14.413], [-3.179, 2.371, 14.489], [-5.766, 1.05, 14.825], [-7.831, 4.569, 14.912], [-3.801, 0.969, 14.971], [-6.228, 4.758, 15.163], [-0.629, 0.318, 15.167], [-0.485, 3.08, 15.219], [-3.192, 3.528, 15.544], [-1.773, 3.16, 16.298], [-2.609, 5.537, 16.299], [-5.175, 3.449, 16.529], [-7.52, 1.713, 16.536], [-1.753, 1.655, 17.044], [-4.265, 5.161, 17.251], [-6.857, 3.29, 17.422], [-1.571, 4.234, 17.494], [-4.311, 2.289, 17.772], [-6.89, 0.401, 17.783], [-7.801, 4.493, 18.618], [-5.117, 0.65, 18.612], [-2.526, 2.584, 18.655], [-0.673, 2.844, 19.433], [-5.991, 4.716, 19.501], [-3.284, 0.942, 19.457], [-0.661, 5.671, 19.843], [-5.98, 1.879, 19.86], [-3.324, 3.781, 19.883], [-2.45, 5.4, 20.736], [-7.811, 1.642, 20.706], [-5.14, 3.515, 20.734], [-6.959, 3.254, 21.59], [-4.282, 5.156, 21.592], [-1.602, 1.369, 21.575], [-1.609, 4.181, 21.979], [-6.964, 0.434, 21.964], [-4.273, 2.323, 21.977], [-7.808, 4.46, 22.842], [-5.155, 0.696, 22.827], [-2.455, 2.558, 22.827], [-0.63, 2.803, 23.738], [-5.992, 4.714, 23.673], [-3.336, 0.954, 23.666], [-0.695, 5.668, 24.045], [-5.972, 1.851, 24.127], [-3.287, 3.791, 24.08], [-2.518, 5.432, 24.956], [-7.804, 1.575, 24.979], [-5.038, 3.6, 24.916]]}}], "notes_on_the_results": {"notes": ["at hole barriers under 0.00 eV the Fermi level is inside r²SCAN's own valence band, whose holes may hold the barrier up", "in its cell the two crystals have mixed, so the interface isn't abrupt: the barrier there is that of the mixed layer found, and not of the contact's own crystal and face, and the interface energy includes the heat of that reaction, as far as this thin cell and short search let it go", "the search could add or remove atoms at the chemical potentials given, as if from a reservoir, and the interface energy includes what that gained; had the two crystals been their only source, with pure elements left over, the same cells would give −2.31 J/m², or less if those elements reacted in turn"]}, "run_times": ["structure search with the learned potential PET-MAD (121 atoms): 610 s on 16 vCPUs (Intel Xeon).", "r²SCAN relaxation in our DFT code (121 atoms): 153 s on 16 vCPUs (Intel Xeon).", "r²SCAN single point in our DFT code (121 atoms): 778 s on 16 vCPUs (AMD EPYC)."]}